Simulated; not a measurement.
{"formula": "Pb2TiO(SeO3)2ClF", "space_group": "P2_1", "property": "band gap under pressure", "method": {"name": "r²SCAN, from cells of slightly less and more volume with the shape and atoms relaxed, at 0 K", "program": "dft", "known_error": "In our tests of r²SCAN on nine mostly stiff crystals without moments, the gap's dE/d ln V was on average 1.0 eV from the measured one and its dE/dP 7 meV per GPa, though a soft crystal's error per GPa can be many times that."}, "notes": ["The slopes leave out spin–orbit coupling, which can change them.", "The remaining notes are on the crystal's structure and ground state.", "The gap in r²SCAN is typically 20 to 30% too narrow, by our tests."], "values": {"gap_slope_with_pressure_meV_per_GPa": -32.7, "gap_slope_with_log_volume_eV": 1.32, "least_direct_gap_slope_with_log_volume_eV": 1.02, "hydrostatic_bulk_modulus_GPa": 40.3}, "structure": {"cell": {"a": 8.363, "b": 5.38, "c": 10.792, "beta": 111.65}, "sites": [["Pb", "2a", 0.1668, 0, 0.1889], ["Pb", "2a", 0.2944, 0.5405, 0.5033], ["Ti", "2a", 0.3492, 0.5441, 0.9555], ["Se", "2a", 0.125, 0.0386, 0.8073], ["Se", "2a", 0.4902, 0.5451, 0.278], ["Cl", "2a", 0.1238, 0.0624, 0.4465], ["O", "2a", 0.0886, 0.5904, 0.2651], ["O", "2a", 0.1228, 0.7686, 0.892], ["O", "2a", 0.1689, 0.2599, 0.9312], ["O", "2a", 0.3246, 0.6095, 0.1293], ["O", "2a", 0.4169, 0.2965, 0.337], ["O", "2a", 0.4414, 0.7715, 0.3701], ["O", "2a", 0.4714, 0.8382, 0.9637], ["F", "2a", 0.3241, 0.4824, 0.7772]], "relaxed_in": "r²SCAN", "starting_structure": "a measured one from the Crystallography Open Database"}, "ground_state": {"method": "r²SCAN", "program": "dft", "energy_above_hull_meV_per_atom": 0, "band_gap_eV": 2.79, "band_gap_with_spin_orbit_eV": 2.79, "magnetic_order": "none"}, "notes_on_the_results": {"notes": ["With 2% less and more volume (steps of 0.02 in ln V), and the shape and atoms relaxed, the pressure changes by +0.89 and −0.72 GPa, which is a bulk modulus of 40.3 GPa. Each 1% of volume changes a by 0.50%, b by 0.20% and c by 0.43%, and the angles too.", "The r²SCAN gap changes by −28 meV when squeezed and by +25 meV when stretched, so dE/d ln V is 1.32 eV and dE/dP is −32.7 meV per GPa.", "The least direct gap changes by −23 meV when squeezed and by +18 meV when stretched, so its dE/d ln V is 1.02 eV and its dE/dP is −25.3 meV per GPa."]}, "run_times": {"this_property": ["r²SCAN relaxation in a fixed cell, 9 runs (28 atoms, 96 k-points): from 29 s (1 step) to 2.2 min (8 steps) on 16 vCPUs (AMD EPYC), summing to 13 min.", "r²SCAN single point with band energies, 3 runs (28 atoms, 24 k-points, bands at 56 k-points): 15 to 24 s each on 16 vCPUs (AMD EPYC), summing to 60 s.", "Together these used 3.8 vCPU-hours."]}}